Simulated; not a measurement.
{"formula": "Ga2SnO4", "space_group": "Ama2", "property": "dielectric response", "method": {"name": "r²SCAN perturbation theory, at 0 K", "program": "dft", "known_error": "In our tests against measurements, in r²SCAN, electronic permittivities of main-group and closed-shell compounds were typically 4% too high (65 crystals), and static ones under 20 were 4% off (85, mostly measured at room temperature)."}, "notes": ["The indices and the reflectance, at normal incidence, hold well below the gap and above the vibrations, and the polarisability is by Clausius and Mossotti's relation. A single permittivity is a mean over directions, and the single index and the reflectance follow from the mean electronic permittivity. The principal indices are listed lowest first, and the birefringence is their spread.", "Tensors have x along a and y in the plane of a and b, and a Born tensor is that of the atom at its site's listed position, with a row for each direction of the field. An element's sites are numbered in the structure's order.", "The listed frequencies are harmonic, at Γ and transverse, with each degenerate set given once. Stability away from Γ wasn't calculated.", "The static permittivity is for a cell that keeps its shape, so it leaves out any part from a piezoelectric strain.", "The values leave out spin–orbit coupling.", "The remaining notes are on the crystal's structure and ground state.", "The gap in r²SCAN is typically 20 to 30% too narrow, by our tests."], "structure": {"cell": {"a": 8.456, "b": 9.568, "c": 5.162}, "sites": [["Ga", "8c", 0.0514, 0.1704, 0], ["Sn", "4b", 0.25, 0.0469, 0.4752], ["O", "4a", 0, 0, 0.1324], ["O", "4b", 0.25, 0.1855, 0.158], ["O", "8c", 0.07, 0.1895, 0.647]], "relaxed_in": "r²SCAN", "starting_structure": "a calculated one, made by putting other elements into a structure from the Materials Project or the Crystallography Open Database and relaxing it with the learned potential PET-OMat"}, "values": {"static_permittivity": 15.0, "electronic_permittivity": 3.93, "ionic_permittivity": 11.0, "refractive_index": 1.98, "principal_refractive_indices": [1.938, 1.986, 2.019], "birefringence": 0.081, "reflectance_below_the_gap": 0.108, "electronic_polarisability_Å3_per_formula_unit": 12.3, "static_permittivity_tensor": [[24.7, 0, 0], [0, 10.9, 0], [0, 0, 9.31]], "electronic_permittivity_tensor": [[3.94, 0, 0], [0, 3.76, 0], [0, 0, 4.08]], "born_charges_e": [{"site": "Ga", "mean": 2.9, "tensor": [[2.71, -0.06, -0.09], [-0.09, 2.95, -0.12], [0.03, -0.05, 3.04]]}, {"site": "Sn", "mean": 2.83, "tensor": [[3.35, 0, 0], [0, 2.45, 0.29], [0, 0.17, 2.69]]}, {"site": "O1", "mean": -2.18, "tensor": [[-2.05, -0.48, 0], [-0.78, -2.47, 0], [0, 0, -2.02]]}, {"site": "O2", "mean": -2.16, "tensor": [[-2.55, 0, 0], [0, -1.67, 0.52], [0, 0.75, -2.26]]}, {"site": "O3", "mean": -2.14, "tensor": [[-2.09, 1.0, 0.1], [0.72, -2.1, 0.1], [0.28, -0.22, -2.25]]}], "infrared_active_frequencies_cm-1": [47, 55, 93, 104, 113, 162, 165, 192, 209, 231, 243, 249, 257, 274, 279, 311, 353, 372, 399, 484, 487, 520, 538, 581, 645, 667, 678, 687, 793, 798], "permittivity_that_each_adds": [1.49, 1.27, 3.87, 0.31, 0.01, 0.01, 0.09, 0.14, 0.01, 0.06, 1.02, 0.08, 0.27, 0.13, 0.0, 0.17, 0.03, 0.31, 0.05, 0.64, 0.04, 0.39, 0.04, 0.21, 0.12, 0.09, 0.01, 0.1, 0.06, 0.0], "other_optical_frequencies_cm-1": [111, 123, 161, 189, 241, 394, 513, 651, 721], "highest_polar_longitudinal_frequency_cm-1": 825}, "ground_state": {"method": "r²SCAN", "program": "dft", "energy_above_hull_meV_per_atom": 69, "magnetic_order": "none"}, "notes_on_the_results": {"notes": ["Of the 11.0 that the ions add to the mean permittivity, 3.87 comes from the vibration at 93 cm⁻¹ (kinetic energy 55% O, 30% Sn and 15% Ga), 1.49 from that at 47 cm⁻¹ (55% Ga, 24% O and 21% Sn) and 1.27 from that at 55 cm⁻¹ (52% Sn, 36% O and 12% Ga). The polar vibrations' mean frequency, weighted by what each adds and taken over inverse squares, is 83 cm⁻¹.", "The lowest optical vibration's kinetic energy is 55% Ga, 24% O and 21% Sn, and the highest one's 95% O."]}, "run_times": {"this_property": ["r²SCAN DFPT Γ-point phonons, permittivity and Born charges with their ground state (14 atoms, 48 k-points, further k-points of its own for the field's response): 34 s on 16 vCPUs (AMD EPYC)."]}}